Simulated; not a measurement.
{"formula": "In3TiBr6", "space_group": "P2_1/c", "property": "magnetic ground state among collinear orders", "method": {"name": "r²SCAN+U+rVV10 (U = 1.4 eV on Ti)", "program": "dft", "known_error": "On oxides and halides with a U in our tests, it told rightly whether a magnet has a net moment or is an antiferromagnet in 158 of 184, missed measured ordered moments by 0.3 μB on average, and gave an order to 10 of 11 that really have none. Its competing phases and elements may have used any of our builds. Put on one zero, their energies agreed within 0.13 meV per atom in nine of ten, but about one magnetic run in fifty ended in another state."}, "notes": ["The moments are spins alone, and a site's is that within a sphere whose radius is about 0.4 of its atom's shortest bond.", "In our tests on five chlorides and bromides, the gap in r²SCAN with a U was up to 1.5 eV too narrow.", "A U can give moments to a compound with one d electron that really has none, as it does the metal SrVO₃, and VO₂, whose ions really pair."], "caution": "Some of these results are doubtful; see the notes after them.", "structure": {"cell": {"a": 7.002, "b": 8.615, "c": 11.815, "beta": 118.17}, "sites": [["In", "2a", 0, 0, 0], ["In", "4e", 0.1881, 0.0881, 0.7429], ["Ti", "2d", 0.5, 0, 0.5], ["Br", "4e", 0.1508, 0.15, 0.4667], ["Br", "4e", 0.287, 0.7445, 0.4246], ["Br", "4e", 0.4163, 0.0714, 0.2662]], "relaxed_in": "r²SCAN+U+rVV10 (U = 1.4 eV on Ti)", "starting_structure": "a calculated one from the Alexandria database"}, "values": {"magnetic_order": "ferromagnetic", "kind_of_order_is_decided_in_this_method": false, "net_moment_μB_per_formula_unit": 1.0, "magnetisation_T": 0.037, "site_moments_μB": {"Ti": 0.89}, "list_of_orders": [{"order": "parallel spins", "energy_meV_per_magnetic_atom": 0}, {"order": "spins opposed in all of the Ti–Ti pairs at 7.00 Å and none at 7.31 Å", "energy_meV_per_magnetic_atom": 0.2}, {"order": "spins opposed in none of the Ti–Ti pairs at 7.00 Å and half at 7.31 Å", "energy_meV_per_magnetic_atom": 0.5}, {"order": "spins opposed in all of the Ti–Ti pairs at 7.00 Å and half at 7.31 Å", "energy_meV_per_magnetic_atom": 0.5}]}, "ground_state": {"method": "r²SCAN+U+rVV10", "program": "dft", "energy_above_hull_meV_per_atom": 23}, "notes_on_the_results": {"notes": ["By their coarse meshes of k-points, the list's energies can be several meV off.", "The magnetic order is undecided, since the lowest states are too close to rank with confidence. One of them has opposed spins and no net moment, and the values are for another. The spins lie 7.0 Å or more apart and hardly couple, so they would be paramagnetic at all but the lowest temperatures.", "This is the lowest state found from 12 collinear starts. The list's distances and energies, per Ti, are from rougher runs with fewer k-points, on the structure relaxed from parallel spins. With the full k-points, and relaxed only where that promised a gain, the best other state lies 0.2 meV per Ti higher. The gap depends on the order: in r²SCAN+U+rVV10 and on the same k-points, another state, with opposed spins and no net moment, has a gap that is 0.15 eV wider. The list leaves out further states, from +0.7 up.", "The electrons with a U may settle in several states, and this is the lowest that a search found in this cell. A run that starts from free atoms' orbitals, with high parallel spins, ends instead in another insulating state. That lies 2 meV per atom above the lowest state that a search of the orbitals finds, with both on a starting guess that a learned potential had relaxed and DFT hadn't."]}}